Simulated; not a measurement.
{"formula": "AlOCl", "space_group": "Pmmn", "property": "relaxed structure and ground state", "method": {"name": "vdW-DF3-opt2", "program": "VASP 6.6.1", "in_general": "The crystal is relaxed with density functional theory in VASP, a plane-wave PAW code, using vdW-DF3-opt2, a nonlocal van der Waals functional, with spin. DFT starts from a learned potential's guess (PET-MAD or PET-OMat) where that lies near the starting structure, and from the starting structure too where the guess goes far. A few collinear magnetic orders are tried wherever a moment survives, and the relaxation keeps the starting symmetry unless such an order lowers it. All this is at 0 K, for perfectly ordered crystals, without zero-point energy, spin–orbit coupling or a Hubbard U. VASP gives the energies, forces and stresses, and our own optimiser moves the atoms and the cell, with the stress corrected for the finite cutoff."}, "structure": {"origin_choice": 2, "cell": {"a": 3.156, "b": 3.632, "c": 7.766}, "sites": [["Al", "2a", 0.25, 0.25, 0.107], ["O", "2b", 0.25, 0.75, 0.05], ["Cl", "2b", 0.25, 0.75, 0.6769]], "relaxed_in": "vdW-DF3-opt2", "starting_structure": "a calculated one from the Materials Project", "before_relaxation": {"space_group": "Pmmn", "origin_choice": 2, "cell": {"a": 3.141, "b": 3.619, "c": 7.926}, "sites": [["Al", "2a", 0.25, 0.25, 0.1036], ["O", "2b", 0.25, 0.75, 0.0486], ["Cl", "2b", 0.25, 0.75, 0.6856]]}}, "values": {"volume_Å3_per_atom": 14.84, "density_g_per_cm3": 2.93, "formation_energy_eV_per_atom": -2.584, "band_gap_eV": 5.64, "least_direct_gap_eV": 5.9, "magnetic_order": "none"}, "notes_on_the_results": {"notes": ["Relaxed AlOCl: space group Pmmn, 6 atoms in the primitive cell, 14.84 Å³ per atom, 2.93 g/cm³", "Neighbours: Al has 4 O (2 at 1.87 and 2 at 1.99 Å) and 2 Cl at 2.30 Å [AlO₄Cl₂ octahedron, angles 82 to 105°]. O has 4 Al (2 at 1.87 and 2 at 1.99 Å). Cl has 2 Al at 2.30 Å (86° apart). The shortest Al–Al distance is 2.92 Å.", "The strongest bonds, judged by their lengths, form layers, and the shortest contact between those is Cl–Cl at 3.65 Å.", "Formation energy: −2.584 eV per atom, from fcc Al (space group Fm-3m), O₂ molecules and Cl₂ molecules.", "Magnetism: no moments survive from a start with parallel spins.", "Band gap (vdW-DF3-opt2): 5.64 eV, indirect, from a point near k = (0.41, 0, 0.5) to Γ. The least direct gap is 5.90 eV, at Γ. Here k is in the reciprocal axes of the conventional cell."]}, "run_times": {"this_calculation": ["VASP, vdW-DF3-opt2 single point (6 atoms, 60 k-points, spin-polarised, light settings): 19 s on 16 vCPUs (Intel Xeon).", "The learned potential PET-OMat, finite-difference Hessian to precondition DFT's relaxation, 2 runs (6 atoms): 14 to 16 s each on 4 vCPUs (AMD EPYC).", "VASP, vdW-DF3-opt2 relaxation, 2 runs (6 atoms): 74 s (216 k-points, 3 steps) and 75 s (60 k-points, 5 steps) on 16 vCPUs (AMD EPYC).", "VASP, vdW-DF3-opt2 single point with band energies (6 atoms, 100 k-points, bands at 146 k-points): 34 s on 16 vCPUs (Intel Xeon).", "Together these used 56 vCPU-minutes."]}}